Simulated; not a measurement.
{"film": "Mo", "face": "Mo(110)", "precursor": "Mo(N(CH3)2)4", "co_reactants": ["CH3CH2OH"], "about": "A calculated cycle of thermal atomic layer deposition (ALD), in growth on one face of the film itself, so it says nothing of nucleation on another material. Its values are calculated, and use a measurement only where they say so. The precursor and the process may never have been tried, and volatility wasn't calculated. * marks an adsorbed species, (g) a gas and (s) a solid. Formulas show which atoms are joined, and no multiple bonds.", "caveat": "In rev-vdW-DF2's tests of this slab with Cl, CO and an adatom, a finer k-mesh than the energies' moved an energy of adsorption by up to 0.03 eV (1.5%), a wider cell (where the site was the same) by 0.02 eV (0.8%), and more held layers by 0.02 eV (0.9%), where the percentages are of those energies' mean size.", "series": ["Thermal ALD on Mo(110) with CH3CH2OH, in which the metal's precursor changes", "Thermal ALD on Mo(110) from Mo(N(CH3)2)4, in which the co-reactant changes", "Thermal ALD from Mo(N(CH3)2)4 and CH3CH2OH, in which the film or its face changes"], "conditions": "Mo(N(CH3)2)4 at 10 Pa for 2 s, then CH3CH2OH at 100 Pa for 10 s, each followed by 5 s in vacuum.", "method": {"slab": "The slab was cut from the crystal at rev-vdW-DF2's lattice (a = 3.149 Å), and is 6.7 Å thick, with its lowest 50% of atoms held.", "dft": "Plane-wave PAW DFT in our DFT code. Each adsorbed fragment and each step was calculated alone on a slab about 11 to 14 Å wide. Learned potentials proposed poses and paths, and rev-vdW-DF2 gave the structures and the adsorbates' harmonic vibrations. r²SCAN+rVV10, optB88-vdW and RPBE are single points on those. optB88-vdW is close kin to rev-vdW-DF2, so their agreement shows little. RPBE has no dispersion, and can leave a molecule unbound on those structures, which acts as a false barrier to its landing, so its kinetics means little for bulky precursors.", "network": "The steps were listed by rule: the loss of each ligand, the scissions of small fragments, chosen transfers of H and of ligands, and the ways to volatile products. A step outside that list may be faster. A metal complex or silane that any of our cycles doses is taken only in the pose in which it lands, even where a step makes it on the face. Some have a form that is lower by 0.2 to about 2 eV, so such a step can be far too slow. A larger ligand breaks down only by the one or two routes that a rough search with the learned potential PET-MAD found easiest, and takes H in one order. That choice matters: for one Ru precursor, adding other cycles' carbon fragments cut the growth 7 to 600 times, and the precursor's own deposition thousands of times.", "rates": "Harmonic transition-state theory, on the adsorbates' own modes less a saddle's lowest, with those under 50 cm⁻¹ raised to that, and ideal gases with their full entropy. There's no tunnelling, and equivalent paths count once. Diffusion and a molecule's landing in its adsorbed state are assumed to have no barrier. An atom joins or leaves a solid, with no barrier, as a bare adatom. On a flat face a lone one usually lies well above the solid, so the last ligand may leave more easily at a real step or island. A metal atom can also do so with one of the face's O, as at a kink, and in a further run with one halogen. Either can give etching, which may or may not be real. Where DFT's layers of a compound film's own elements, or of Al or Zn, gather into islands, atoms also pass straight between those and the solids, which can speed etching as well as growth, though a step's values are a lone adatom's. Other atoms first have to leave theirs.", "simulation": "Our own mean-field rate equations, with 15 sites a nm² and nothing fitted to measurements, ran from the clean face for up to 100 cycles. Residues can go on building up for thousands, so even a growth that isn't marked as still changing may later fall, or stop. By-products never return, one with a metal, Si or B but no C or H leaves no faster than its vapour pressure in that functional allows (where it isn't also a reactant, and the calculated solids and 100 Pa of O2 can make it up; RPBE's is often many powers of ten above the others', and can give false etching), and the face keeps its structure. In a cycle, residues stay on top and block the face, and a solid that their chemical potentials favour is only noted. The precursor was also run by itself, on the steps that all its cycles on this face share, and once more with its metal's carbides, nitrides, oxides and phosphides free to grow and one atomic layer of the film within reach. Any carbon of its own can also become graphite, with no barrier, in a third such run, and in no other. In those three its own O, and its N except on a nitride, are crowded as its other fragments are. No other solid has a surface of its own, so the model can miss the growth of an oxide that ends a real window. The cycles ended sooner only where they repeated exactly, or were very slow to integrate. Any others are marked as still changing if their deposit varied by over 5% plus 0.005 atoms a nm² in the last 30, unless they swing. A swing's mean can depend on the time steps. Bare foreign adatoms that are under 1e-20 a site name no solid, unless the face also holds islands of them, or bare carbon chains.", "crowding": "A fragment's binding weakens as in DFT's layers of it, or of one with the same two or more atoms other than H, and steeply beyond the densest, which a small cell can make too sharp for a large ligand. Any other, and NH3, is raised by the layer's spreading pressure times its van der Waals footprint, and if it's volatile by at most its binding. Any attraction in DFT's layers is left out, unless single atoms gather into islands. A gas with a calculated vapour pressure counts as volatile above 1e-4 Pa, a sharp switch that can itself start or stop the growth. Only this cycle's own layers lend their curves, so another cycle on this face may crowd the same fragment differently. A molecule that may lie on top of the layer takes almost no room, so one that evaporates slowly can pile up past a layer. A metal complex's saddle is raised as its reactants are, and any other by the mean of its two sides. There are no hydrogen bonds between unlike species, so NH3 and H2O are hindered too much. In 5678 of our rev-vdW-DF2 calculations of a fragment or a saddle in a layer of another, made after this rule was chosen, the mean rise was 0.52 eV, and 0.80 eV by this rule, whose mean error was 0.50 eV (77% of the rises' mean size). 40% of those layers were of O, CO, Cl or F, and 75% on pure metals. A full layer can jam, since a step's products need their whole size in it, which can give a false lack of growth. Growth can be very sensitive to those sizes: making one residue 7% smaller cut one cycle's a hundredfold, and giving fragments that differ only in H their own sizes, in place of one, moved some onsets by over 200 K, in several functionals alike. The model also assumes that H crowds only H, that bare metal atoms crowd only each other, that a co-reactant's own O, N, halogen, Si, B, Al or Zn species crowd only each other (but for O beside a halide or oxide precursor), and that all the rest crowd each other. In DFT's layers those groups do crowd each other. The assumption stands in for a real layer's defects and for reactions on top of it, so the groups' amounts can add up to more than a real face holds. One further run has a single group. Where a layer was calculated in two cells, and its lone fragment binds more strongly in the wider one than in the narrower, that gain is left out, as is any smaller repulsion."}, "checks_against_measurements": ["This model missed our pass mark against published processes (70% of each outcome right, and temperatures within 50 K, better than guessing their median and 75% in order). So did an earlier version, whose cases guided its changes. It ran at its own doses, on flat faces, and is fitted to no case, but wasn't built blind to any. Growth counted, self-limited or not, at any temperature that the paper tried, unless one foreign solid stayed favoured. The figures are rev-vdW-DF2's. Its new cases are too few for a pass. Of 6 processes that grew the metal, it grew it in 3, but all of those are just old cases with one more dose. In 6 that grew an oxide or a nitride, it grew no metal, but nothing else either. For 7 precursors, its temperatures of decomposition were a mean 219 K from the published ones (42% of the absolute temperature; +162 K with its sign), or 120 K (23%; +40 K) if their carbon can become graphite, against 85 K for guessing their median. Many of the published ones are only upper bounds, and one is disputed. On the old cases, which are no test of the changes, it grew the metal in 19 of the 24 that did (RPBE in 4, and rev-vdW-DF2 in 2 if every adsorbate crowds every other), and wrongly in 3 of the 11 that didn't. It was off by 78 K (16%; +58 K) in 18 lowest reported temperatures of growth, against 47 K for guessing, and by 267 K (50%; +255 K) in 8 of decomposition, or 126 K (24%; +37 K) with graphite, against 86 K. Temperatures outside 50 to 650 °C count as those ends, and without graphite 9 of the 15 precursors didn't decompose below 650 °C. Most of the processes that grew the metal burn the ligands of Ru, Rh or Ir, and none confirms the model's growth from a chloride, or of a silicide or an aluminide.", "Against the tabulated enthalpies of 26 whole reactions of 12 precursors (halides, carbonyls and RuO₄), for each molecule of precursor, the mean absolute error was 1.57 eV (47% of the mean size) in rev-vdW-DF2, 1.59 (47%) in r²SCAN+rVV10, 1.94 (57%) in optB88-vdW and 1.76 (52%) in RPBE. Every one was too far uphill in every method, so the methods' spread doesn't show this error. VASP repeated three of them in all but RPBE, and was a further 0.05 to 0.36 eV uphill (2% to 13% of the error). In rev-vdW-DF2, 93 differences between them of over 0.3 eV (5.1 on average) were 15% off, and 95% had the right sign. So rev-vdW-DF2 missed our pass mark (0.5 eV and 15%). For 3 that burn two precursors' ligands, the mean absolute error was 5.53 eV (8.9% of the mean size) in rev-vdW-DF2, 4.46 (7.1%) in r²SCAN+rVV10, 5.67 (9.1%) in optB88-vdW and 4.88 (7.8%) in RPBE. So rev-vdW-DF2 missed our pass mark (the same).", "Against 15 barriers of small molecules on Ru, Rh, Ir and NiAl, derived from measurements (three are those of functionals that match molecular beams, one of them RPBE), the mean absolute error was 0.41 eV (46% of the mean size) in rev-vdW-DF2, 0.50 (55%) in r²SCAN+rVV10, 0.35 (39%) in optB88-vdW and 0.16 (18%) in RPBE. On average rev-vdW-DF2 put the 7 from the gas 0.56 eV (77%) too low, the 5 splittings on the surface 0.29 eV (31%) too low and the 3 recombinations 0.28 eV (22%) too high. In rev-vdW-DF2, 29 differences between them of over 0.2 eV (0.87 on average) were 58% off, and 86% had the right sign. So rev-vdW-DF2 missed our pass mark (0.2 eV and 25%, with differences under 50% off and 85% right in sign). RPBE met it. Trends between faces are barely tested. No measured case had a halogen, a precursor or a large ligand, or was on Mo or a silicide.", "Against 9 binding energies of H, O and small molecules on Ru, Rh and Ir, derived from measurements, the mean absolute error was 0.33 eV (29% of the mean size) in rev-vdW-DF2, 0.49 (43%) in r²SCAN+rVV10, 0.33 (29%) in optB88-vdW and 0.29 (25%) in RPBE. In rev-vdW-DF2, all of them were too strong. RPBE's error is mostly that of NH₃ and two alkanes, which it binds too weakly or not at all. In rev-vdW-DF2, 7 differences between them of over 0.2 eV (0.61 on average) were 25% off, and 100% had the right sign. So rev-vdW-DF2 missed our pass mark (0.2 eV and 25%, with differences under 50% off and 85% right in sign). Trends between faces are barely tested. No measured case had a halogen, a precursor or a large ligand, or was on Mo or a compound."], "this_network": {"fragments": 70, "steps": {"with a saddle": 116, "with no saddle on their lowest proposed path": 1, "with an estimated top": 3}, "layers": 17}, "how_steps_are_given": "Each functional's list is the reaction energy and the barrier (electronic, in eV), and log10 of the rate constant per second at 200, 300 and 400 °C. All are for the bare face, and count from reactants that lie apart, so crowding changes them. A rate is the constant times each reactant's coverage, and a landing's is for one site at its dose's pressure. The bonds and the prefactor are rev-vdW-DF2's, and the prefactor goes with the electronic barrier at 300 °C. The lists of fastest steps rank only scissions, chosen transfers and desorption, and not additions or most other reverse steps, which may be faster.", "cycle": {"simulation": "rev-vdW-DF2's at 400 °C", "outcome": "no growth of Mo, with solid C favoured", "route": "A closed route for one unit of film, which doesn't run at any useful rate. It's pieced together from the commonest steps in any of that simulation's cycles, with a preference for taking up a co-reactant and for ordinary by-products.", "net": {"reaction": "Mo(N(CH3)2)4(g) + 3 CH3CH2OH(g) → Mo(s) + HN(CH3)2(g) + 3 CH3CHO(g) + 3/2 C2H2(g) + 3 HCN(g) + 17/2 H2(g)", "electronic energy, and free energy at 200, 300 and 400 °C with each gas at 1 bar, in eV": {"rev-vdW-DF2": [11.72, 0.8, -1.0, -2.82], "r²SCAN+rVV10": [13.08, 2.16, 0.36, -1.46], "optB88-vdW": [11.5, 0.58, -1.22, -3.04], "RPBE": [9.99, -0.93, -2.74, -4.56]}, "agreement": "The functionals disagree on the sign at 300 °C, where they differ by up to 3.10 eV, or 233% of its mean size.", "by_other_methods": {"about": "Enthalpy at 298 K, partly from measurement. The gases and the solid's free atoms are in each method, in Gaussians, with rev-vdW-DF2's vibrations. The atoms condense by their elements' measured enthalpies of sublimation (CRC Handbook, 2000), and a compound forms from its elements in rev-vdW-DF2. It has no spin–orbit coupling, whose lowering of a heavy atom would put deposition further downhill. No rate or simulation uses it. Against the tabulated enthalpies of 12 reductions of gaseous halides and oxides by H₂, the mean absolute error was 0.46 eV (20% of the mean size) in ωB97M-V, 0.55 (23%) in ωB97M(2) and 0.35 (15%) in CCSD(T). So ωB97M-V missed our pass mark (0.5 eV and 15%). On the 26 reactions by which the slabs' methods were checked, the mean absolute error was 0.72 eV (21% of the mean size) in ωB97M-V, 0.85 (25%) in ωB97M(2) and 0.32 (9.4%) in CCSD(T). On the 3 that burn ligands, the mean absolute error was 1.68 eV (2.7% of the mean size) in ωB97M-V, 1.68 (2.7%) in ωB97M(2) and 0.32 (2.1%) in CCSD(T) (on the 1 that gave a value). No scored case had Rh or Ir.", "enthalpy_at_25_°C_eV": {"CCSD(T)": 8.35, "ωB97M-V": 8.75, "ωB97M(2)": 8.85}}}, "doses": [{"dose": "Mo(N(CH3)2)4", "sum": "Mo(N(CH3)2)4(g) → Mo(s) + HN(CH3)2(g) + 17/2 H2(g) + 3 C2* + 3 N*", "steps": [{"step": "Mo(N(CH3)2)4(g) → Mo(N(CH3)2)4*", "rev-vdW-DF2": [-4.01, 0.0, 3.7, 3.6, 3.6], "r²SCAN+rVV10": [-4.4, 0.0, 3.7, 3.6, 3.6], "optB88-vdW": [-3.98, 0.0, 3.7, 3.6, 3.6], "RPBE": [-0.48, 0.0, -0.5, -1.3, -1.8]}, {"step": "Mo(N(CH3)2)4* → Mo(N(CH3)2)3* + N(CH3)2*", "rev-vdW-DF2": [-1.55, 0.05, 12.4, 12.5, 12.6], "r²SCAN+rVV10": [-1.57, 0.05, 12.4, 12.5, 12.5], "optB88-vdW": [-1.57, 0.04, 12.5, 12.6, 12.6], "RPBE": [-2.1, 0.0, 13.0, 13.1, 13.1], "bonds_at_the_saddle": "Mo–N 2.77 Å", "log10_prefactor": 12.9}, {"step": "Mo(N(CH3)2)3* → Mo(N(CH3)2)2* + N(CH3)2*", "rev-vdW-DF2": [-0.82, 0.54, 7.4, 8.4, 9.0], "r²SCAN+rVV10": [-0.87, 0.54, 7.3, 8.3, 9.0], "optB88-vdW": [-0.78, 0.54, 7.3, 8.3, 9.0], "RPBE": [-0.64, 0.5, 7.8, 8.7, 9.3], "bonds_at_the_saddle": "Mo–N 2.90 Å", "log10_prefactor": 13.1}, {"step": "Mo(N(CH3)2)2* → Mo(CH3NCH2)(N(CH3)2)* + H*", "rev-vdW-DF2": [-0.77, 0.82, 5.5, 6.7, 7.5], "r²SCAN+rVV10": [-0.88, 0.84, 5.3, 6.5, 7.4], "optB88-vdW": [-0.64, 0.95, 4.1, 5.6, 6.6], "RPBE": [-0.55, 1.03, 3.3, 4.9, 6.0], "bonds_at_the_saddle": "C–H 1.37 Å", "log10_prefactor": 13.9}, {"step": "Mo(CH3NCH2)(N(CH3)2)* → Mo(N(CH3)2)* + CH3NCH2*", "rev-vdW-DF2": [0.54, 0.98, 2.6, 4.5, 5.8], "r²SCAN+rVV10": [0.56, 1.04, 2.1, 4.0, 5.3], "optB88-vdW": [0.53, 0.95, 2.9, 4.7, 6.0], "RPBE": [0.47, 0.94, 3.2, 4.9, 6.1], "bonds_at_the_saddle": "Mo–N 2.92 Å", "log10_prefactor": 13.1}, {"step": "N(CH3)2* → CH3NCH2* + H*", "times": "2", "rev-vdW-DF2": [-0.8, 0.67, 7.1, 8.1, 8.8], "r²SCAN+rVV10": [-0.91, 0.65, 7.3, 8.3, 8.9], "optB88-vdW": [-0.7, 0.78, 5.9, 7.1, 8.0], "RPBE": [-0.68, 0.76, 6.1, 7.3, 8.1], "bonds_at_the_saddle": "C–H 1.40 Å", "log10_prefactor": 14.0}, {"step": "CH3NCH2* → CH3NCH* + H*", "times": "3", "rev-vdW-DF2": [-0.65, 0.35, 10.7, 11.2, 11.5], "r²SCAN+rVV10": [-0.75, 0.35, 10.7, 11.2, 11.5], "optB88-vdW": [-0.62, 0.38, 10.4, 10.9, 11.3], "RPBE": [-0.59, 0.38, 10.4, 10.9, 11.3], "bonds_at_the_saddle": "C–H 1.55 Å", "log10_prefactor": 14.3}, {"step": "CH3NCH* → CH3N* + CH*", "times": "3", "rev-vdW-DF2": [-1.0, 0.79, 5.2, 6.6, 7.6], "r²SCAN+rVV10": [-1.09, 0.85, 4.6, 6.1, 7.2], "optB88-vdW": [-1.04, 0.75, 5.6, 7.0, 7.9], "RPBE": [-1.05, 0.79, 5.2, 6.6, 7.6], "bonds_at_the_saddle": "C–N 1.96 Å", "log10_prefactor": 13.5}, {"step": "CH3N* → CH2N* + H*", "times": "3", "rev-vdW-DF2": [-0.17, 0.48, 8.4, 9.0, 9.5], "r²SCAN+rVV10": [-0.22, 0.47, 8.4, 9.0, 9.5], "optB88-vdW": [-0.12, 0.54, 7.6, 8.4, 9.0], "RPBE": [-0.05, 0.58, 7.2, 8.1, 8.7], "bonds_at_the_saddle": "C–H 1.56 Å", "log10_prefactor": 13.2}, {"step": "CH2N* → HCN* + H*", "times": "3", "rev-vdW-DF2": [-0.71, 0.38, 10.4, 10.9, 11.2], "r²SCAN+rVV10": [-0.86, 0.31, 11.2, 11.5, 11.8], "optB88-vdW": [-0.62, 0.48, 9.3, 10.0, 10.5], "RPBE": [-0.59, 0.49, 9.3, 9.9, 10.4], "bonds_at_the_saddle": "C–H 1.35 Å", "log10_prefactor": 14.2}, {"step": "HCN* → CN* + H*", "times": "3", "rev-vdW-DF2": [-0.12, 1.12, 2.9, 4.8, 6.1], "r²SCAN+rVV10": [-0.18, 1.14, 2.7, 4.6, 5.9], "optB88-vdW": [-0.11, 1.14, 2.7, 4.6, 5.9], "RPBE": [-0.08, 1.16, 2.5, 4.4, 5.8], "bonds_at_the_saddle": "C–H 1.65 Å", "log10_prefactor": 14.6}, {"step": "CN* → C* + N*", "times": "3", "rev-vdW-DF2": [-0.51, 1.45, -1.8, 0.8, 2.7], "r²SCAN+rVV10": [-0.58, 1.51, -2.5, 0.3, 2.2], "optB88-vdW": [-0.52, 1.43, -1.6, 1.0, 2.8], "RPBE": [-0.43, 1.41, -1.4, 1.2, 3.0], "bonds_at_the_saddle": "C–N 1.88 Å", "log10_prefactor": 13.6}, {"step": "CH* → C* + H*", "times": "3", "rev-vdW-DF2": [-0.01, 1.11, 2.3, 4.2, 5.5], "r²SCAN+rVV10": [-0.03, 1.18, 1.5, 3.5, 4.9], "optB88-vdW": [0.04, 1.17, 1.6, 3.6, 5.0], "RPBE": [0.16, 1.24, 0.9, 3.0, 4.5], "bonds_at_the_saddle": "C–H 1.53 Å", "log10_prefactor": 13.9}, {"step": "Mo(N(CH3)2)* + H* → Mo* + HN(CH3)2*", "note": "Its top is the highest of several saddles.", "rev-vdW-DF2": [0.62, 1.25, 0.4, 2.7, 4.4], "r²SCAN+rVV10": [0.67, 1.32, -0.4, 2.1, 3.8], "optB88-vdW": [0.6, 1.29, 0.0, 2.4, 4.1], "RPBE": [0.41, 1.19, 1.0, 3.2, 4.8], "bonds_at_the_saddle": "Mo–N 2.22 Å, N–H 1.40 Å", "log10_prefactor": 13.7}, {"step": "HN(CH3)2* → HN(CH3)2(g)", "rev-vdW-DF2": [1.31, 1.31, 3.7, 6.0, 7.5], "r²SCAN+rVV10": [1.44, 1.44, 2.3, 4.8, 6.5], "optB88-vdW": [1.35, 1.35, 3.3, 5.6, 7.2], "RPBE": [0.48, 0.48, 12.6, 13.1, 13.1], "log10_prefactor": 17.5}, {"step": "2 C* → C2*", "times": "3", "rev-vdW-DF2": [-0.13, 1.65, -4.3, -1.3, 0.9], "r²SCAN+rVV10": [-0.1, 1.72, -5.0, -1.9, 0.4], "optB88-vdW": [-0.21, 1.57, -3.5, -0.6, 1.4], "RPBE": [-0.35, 1.39, -1.5, 1.1, 2.8], "bonds_at_the_saddle": "C–C 2.06 Å", "log10_prefactor": 13.2}, {"step": "2 H* → H2*, with no saddle by assumption", "times": "17/2", "note": "Many starts of H2* fell apart as they relaxed on the learned potential PET-MAD, so the simulation lets it split and rejoin with no saddle, beside any path that has one. DFT didn't test that.", "reaction_energy_eV": {"rev-vdW-DF2": 1.01, "r²SCAN+rVV10": 1.13, "optB88-vdW": 0.99, "RPBE": 0.95}}, {"step": "H2* → H2(g)", "times": "17/2", "rev-vdW-DF2": [0.4, 0.4, 10.5, 11.1, 11.6], "r²SCAN+rVV10": [0.49, 0.49, 9.5, 10.3, 10.9], "optB88-vdW": [0.35, 0.35, 11.0, 11.6, 11.9], "RPBE": [0.21, 0.21, 12.6, 12.8, 13.0], "log10_prefactor": 14.7}, {"step": "Mo* → Mo(s)", "reaction_energy_eV": {"rev-vdW-DF2": -1.12, "r²SCAN+rVV10": -1.18, "optB88-vdW": -1.03, "RPBE": -0.99}}]}, {"dose": "CH3CH2OH", "sum": "3 CH3CH2OH(g) + 3 C2* + 3 N* → 3 CH3CHO(g) + 3/2 C2H2(g) + 3 HCN(g)", "steps": [{"step": "CH3CH2OH(g) → CH3CH2OH*", "times": "3", "rev-vdW-DF2": [-0.92, 0.0, 5.1, 5.0, 5.0], "r²SCAN+rVV10": [-1.08, 0.0, 5.1, 5.0, 5.0], "optB88-vdW": [-0.96, 0.0, 5.1, 5.0, 5.0], "RPBE": [-0.14, 0.0, 2.3, 2.2, 2.2]}, {"step": "CH3CH2OH* → CH3CH2O* + H*", "times": "3", "rev-vdW-DF2": [-1.61, 0.24, 12.0, 12.2, 12.3], "r²SCAN+rVV10": [-1.72, 0.26, 11.8, 12.0, 12.2], "optB88-vdW": [-1.63, 0.26, 11.7, 12.0, 12.1], "RPBE": [-1.41, 0.29, 11.5, 11.7, 11.9], "bonds_at_the_saddle": "O–H 1.19 Å", "log10_prefactor": 14.3}, {"step": "CH3CH2O* → CH3CHO* + H*", "times": "3", "rev-vdW-DF2": [-0.13, 0.8, 5.9, 7.1, 8.0], "r²SCAN+rVV10": [-0.21, 0.82, 5.8, 7.0, 7.9], "optB88-vdW": [-0.01, 0.89, 4.9, 6.3, 7.3], "RPBE": [0.03, 0.93, 4.6, 6.0, 7.0], "bonds_at_the_saddle": "C–H 1.56 Å", "log10_prefactor": 14.2}, {"step": "CH3CHO* → CH3CHO(g)", "times": "3", "rev-vdW-DF2": [2.13, 2.13, -4.5, -0.7, 2.0], "r²SCAN+rVV10": [2.4, 2.4, -7.4, -3.1, 0.0], "optB88-vdW": [2.1, 2.1, -4.2, -0.4, 2.3], "RPBE": [1.13, 1.13, 6.1, 8.1, 9.5], "log10_prefactor": 18.1}, {"step": "C2* + H* → CHC*", "times": "3/2", "rev-vdW-DF2": [0.15, 1.15, 1.3, 3.4, 4.9], "r²SCAN+rVV10": [0.21, 1.24, 0.4, 2.6, 4.2], "optB88-vdW": [0.14, 1.19, 0.9, 3.0, 4.6], "RPBE": [0.1, 1.15, 1.3, 3.4, 4.9], "bonds_at_the_saddle": "C–H 1.39 Å", "log10_prefactor": 13.5}, {"step": "CHC* + H* → C2H2*", "times": "3/2", "rev-vdW-DF2": [0.03, 1.1, 2.0, 4.1, 5.5], "r²SCAN+rVV10": [0.08, 1.2, 1.0, 3.2, 4.8], "optB88-vdW": [0.01, 1.11, 1.9, 4.0, 5.4], "RPBE": [-0.01, 1.1, 2.0, 4.1, 5.5], "bonds_at_the_saddle": "C–H 1.69 Å", "log10_prefactor": 13.8}, {"step": "C2H2* → C2H2(g)", "times": "3/2", "rev-vdW-DF2": [4.13, 4.13, -26.5, -18.9, -13.6], "r²SCAN+rVV10": [4.46, 4.46, -30.1, -21.9, -16.1], "optB88-vdW": [3.98, 3.98, -24.9, -17.6, -12.5], "RPBE": [3.41, 3.41, -18.9, -12.6, -8.2], "log10_prefactor": 17.4}, {"step": "C2* → 2 C*", "times": "3/2", "rev-vdW-DF2": [0.13, 1.78, -5.2, -2.0, 0.3], "r²SCAN+rVV10": [0.1, 1.82, -5.6, -2.3, 0.1], "optB88-vdW": [0.21, 1.78, -5.1, -1.9, 0.4], "RPBE": [0.35, 1.74, -4.7, -1.5, 0.7], "bonds_at_the_saddle": "C–C 2.06 Å", "log10_prefactor": 13.7}, {"step": "C* + N* → CN*", "times": "3", "rev-vdW-DF2": [0.51, 1.96, -7.7, -4.1, -1.5], "r²SCAN+rVV10": [0.58, 2.09, -9.1, -5.2, -2.5], "optB88-vdW": [0.52, 1.95, -7.5, -4.0, -1.4], "RPBE": [0.43, 1.84, -6.4, -3.0, -0.6], "bonds_at_the_saddle": "C–N 1.88 Å", "log10_prefactor": 13.2}, {"step": "CN* + H* → HCN*", "times": "3", "rev-vdW-DF2": [0.12, 1.24, 0.5, 2.8, 4.4], "r²SCAN+rVV10": [0.18, 1.32, -0.4, 2.1, 3.8], "optB88-vdW": [0.11, 1.25, 0.4, 2.7, 4.3], "RPBE": [0.08, 1.24, 0.5, 2.8, 4.4], "bonds_at_the_saddle": "C–H 1.65 Å", "log10_prefactor": 13.7}, {"step": "HCN* → HCN(g)", "times": "3", "rev-vdW-DF2": [3.36, 3.36, -18.3, -12.1, -7.8], "r²SCAN+rVV10": [3.65, 3.65, -21.4, -14.7, -10.0], "optB88-vdW": [3.23, 3.23, -16.9, -11.0, -6.8], "RPBE": [2.58, 2.58, -9.9, -5.2, -1.9], "log10_prefactor": 17.4}]}]}, "competing_reactions": {"fastest_steps_of_each_reactant_and_ligand": {"Mo(N(CH3)2)4*": [{"step": "Mo(N(CH3)2)4* → Mo(N(CH3)2)3* + N(CH3)2*", "values": "as above"}, {"step": "Mo(N(CH3)2)4* → Mo(CH3NCH2)(N(CH3)2)3* + H*", "rev-vdW-DF2": [-1.2, 0.39, 10.0, 10.6, 10.9], "r²SCAN+rVV10": [-1.3, 0.44, 9.6, 10.2, 10.6], "optB88-vdW": [-1.07, 0.45, 9.4, 10.0, 10.5], "RPBE": [-1.12, 0.21, 11.9, 12.1, 12.3], "bonds_at_the_saddle": "C–H 1.51 Å", "log10_prefactor": 14.0}, {"step": "Mo(N(CH3)2)4* + H* → Mo(N(CH3)2)3* + HN(CH3)2*", "rev-vdW-DF2": [-0.8, 1.39, -1.6, 1.0, 2.8], "r²SCAN+rVV10": [-0.75, 1.47, -2.4, 0.3, 2.2], "optB88-vdW": [-0.86, 1.42, -2.0, 0.6, 2.5], "RPBE": [-1.62, 1.33, -1.0, 1.5, 3.2], "bonds_at_the_saddle": "Mo–N 2.28 Å, N–H 1.35 Å", "log10_prefactor": 13.2}, {"step": "Mo(N(CH3)2)4* → Mo(N(CH3)2)4(g)", "rev-vdW-DF2": [4.01, 4.01, -20.4, -13.1, -7.9], "r²SCAN+rVV10": [4.4, 4.4, -24.6, -16.5, -10.9], "optB88-vdW": [3.98, 3.98, -20.1, -12.8, -7.7], "RPBE": [0.48, 0.48, 13.0, 13.1, 13.1], "log10_prefactor": 22.2}], "CH3CH2OH*": [{"step": "CH3CH2OH* → CH3CH2O* + H*", "values": "as above"}, {"step": "CH3CH2OH* → CH3CH2OH(g)", "rev-vdW-DF2": [0.92, 0.92, 7.4, 9.0, 10.1], "r²SCAN+rVV10": [1.08, 1.08, 5.8, 7.7, 8.9], "optB88-vdW": [0.96, 0.96, 7.0, 8.7, 9.8], "RPBE": [0.14, 0.14, 13.0, 13.1, 13.1], "log10_prefactor": 17.1}, {"step": "CH3CH2OH* + N(CH3)2* → HN(CH3)2* + CH3CH2O*", "rev-vdW-DF2": [-0.86, 0.44, 7.9, 8.7, 9.3], "r²SCAN+rVV10": [-0.9, 0.47, 7.6, 8.5, 9.1], "optB88-vdW": [-0.91, 0.41, 8.2, 9.0, 9.5], "RPBE": [-0.93, 0.44, 7.9, 8.7, 9.3], "bonds_at_the_saddle": "O–H 1.00 Å, H–N 2.03 Å", "log10_prefactor": 12.6}], "N(CH3)2*": [{"step": "CH3CH2OH* + N(CH3)2* → HN(CH3)2* + CH3CH2O*", "values": "as above"}, {"step": "N(CH3)2* → CH3NCH2* + H*", "values": "as above"}]}, "the_precursor_alone": {"about": "One dose and purge of the precursor on the clean face at 400 °C, in rev-vdW-DF2's simulation.", "gases_given_off_less_taken_up_per_nm2": {"H2(g)": 12, "Mo(N(CH3)2)4(g)": -1.0, "N2(g)": 0.11}, "left_on_each_nm2": {"N*": 3.9, "C2*": 3.8, "C*": 0.65}, "one_of_its_routes": "Mo(N(CH3)2)4(g) → Mo(s) + 12 H2(g) + 4 C2* + 4 N*", "steps": [{"step": "Mo(N(CH3)2)4(g) → Mo(N(CH3)2)4*", "values": "as above"}, {"step": "Mo(N(CH3)2)4* → Mo(N(CH3)2)3* + N(CH3)2*", "values": "as above"}, {"step": "Mo(N(CH3)2)3* → Mo(N(CH3)2)2* + N(CH3)2*", "values": "as above"}, {"step": "Mo(N(CH3)2)2* → Mo(CH3NCH2)(N(CH3)2)* + H*", "values": "as above"}, {"step": "Mo(CH3NCH2)(N(CH3)2)* → Mo(N(CH3)2)* + CH3NCH2*", "values": "as above"}, {"step": "Mo(N(CH3)2)* → Mo* + N(CH3)2*", "rev-vdW-DF2": [-0.13, 0.48, 7.9, 8.7, 9.4], "r²SCAN+rVV10": [-0.15, 0.46, 8.1, 9.0, 9.5], "optB88-vdW": [-0.12, 0.48, 7.9, 8.7, 9.3], "RPBE": [-0.07, 0.55, 7.1, 8.1, 8.8], "bonds_at_the_saddle": "Mo–N 2.54 Å", "log10_prefactor": 13.0}, {"step": "N(CH3)2* → CH3NCH2* + H*", "times": "3", "values": "as above"}, {"step": "CH3NCH2* → CH3NCH* + H*", "times": "4", "values": "as above"}, {"step": "CH3NCH* → CH3N* + CH*", "times": "4", "values": "as above"}, {"step": "CH3N* → CH2N* + H*", "times": "4", "values": "as above"}, {"step": "CH2N* → HCN* + H*", "times": "4", "values": "as above"}, {"step": "HCN* → CN* + H*", "times": "4", "values": "as above"}, {"step": "CN* → C* + N*", "times": "4", "values": "as above"}, {"step": "CH* → C* + H*", "times": "4", "values": "as above"}, {"step": "2 C* → C2*", "times": "4", "values": "as above"}, {"step": "2 H* → H2*, with no saddle by assumption", "times": "12", "values": "as above"}, {"step": "H2* → H2(g)", "times": "12", "values": "as above"}, {"step": "Mo* → Mo(s)", "values": "as above"}]}, "by_thermodynamics": {"about": "Each reactant's most favourable overall reaction by itself or with the film, whatever its rate, among the calculated solids and this network's gases, by rev-vdW-DF2's free energy at 300 °C.", "Mo(N(CH3)2)4": {"reaction": "23 Mo(s) + Mo(N(CH3)2)4(g) → 8 Mo2C(s) + 4 Mo2N(s) + 12 H2(g)", "electronic energy, and free energy at 200, 300 and 400 °C with each gas at 1 bar, in eV": {"rev-vdW-DF2": [-6.61, -15.47, -16.73, -18.03], "r²SCAN+rVV10": [-4.98, -13.84, -15.09, -16.4], "optB88-vdW": [-6.14, -14.99, -16.25, -17.55], "RPBE": [-2.38, -11.24, -12.49, -13.79]}, "agreement": "The functionals agree on the sign at 300 °C, where they differ by up to 4.24 eV, or 28% of its mean size."}, "CH3CH2OH": {"reaction": "9/2 Mo(s) + CH3CH2OH(g) → 2 Mo2C(s) + 1/2 MoO2(s) + 3 H2(g)", "electronic energy, and free energy at 200, 300 and 400 °C with each gas at 1 bar, in eV": {"rev-vdW-DF2": [-1.44, -2.97, -3.15, -3.34], "r²SCAN+rVV10": [-1.17, -2.7, -2.88, -3.07], "optB88-vdW": [-1.52, -3.05, -3.23, -3.42], "RPBE": [-0.39, -1.92, -2.1, -2.29]}, "agreement": "The functionals agree on the sign at 300 °C, where they differ by up to 1.13 eV, or 40% of its mean size."}}, "decomposition_in_the_gas": {"method": "Single points in Gaussian bases in our DFT code, on PBE0-D3(BJ) structures, for the single steps that a search with the learned potential OrbMol-v2 found likeliest. Saddles have transition-state theory's rates, and bonds that break without one a ceiling, from rejoining at every collision. The rates are for 10 Pa of the vapour in 100 Pa of N2, and are forward ones alone, so less is lost where the products rejoin. Surfaces, chains and routes of several steps aren't counted, and can be far faster. Against 5 measured rates of silanes' and aluminium alkyls' eliminations at high pressure, the rates were off by a mean factor of 18.1 in ωB97M-V, 19.8 in PBE0-D3(BJ) and 86.0 in r²SCAN-D4. As free-energy barriers, in ωB97M-V, 8 differences between them of over 0.2 eV (0.68 on average) were 29% off, and 100% had the right sign. So ωB97M-V missed our pass mark (tenfold, with differences under 50% off and 85% right in sign). No transition metal's rate was checked, nor the slowing at low pressure. These rates aren't in the simulation.", "Mo(N(CH3)2)4": {"fastest_at_400_°C": "Mo(N(CH3)2)4 → Mo(N(CH3)2)3(CH3N) + CH3", "log10 of a ceiling on the calculated channels' forward rate per second at 200, 300 and 400 °C": {"ωB97M-V": [-1.0, 2.5, 5.1], "PBE0-D3(BJ)": [0.7, 4.1, 6.2], "r²SCAN-D4": [4.8, 6.6, 6.8], "ωB97M(2)": [0.7, 4.1, 6.2]}}, "CH3CH2OH": {"fastest_at_400_°C": "CH3CH2OH → C2H4 + H2O", "log10 of the calculated channels' forward rate per second at 200, 300 and 400 °C": {"ωB97M-V": [-16.4, -11.2, -7.5], "PBE0-D3(BJ)": [-16.1, -10.9, -7.2], "r²SCAN-D4": [-14.7, -9.7, -6.2], "ωB97M(2)": [-16.9, -11.6, -7.8], "CCSD(T)": [-17.1, -11.8, -7.9]}}}}, "simulated_growth": {"about": "Simulated every 25 °C. Growth is the metal's atoms a nm² in the last cycle, and counts from 0.15. It's unlimited, as in chemical vapour deposition, if it's over 30 or if a dose of the precursor by itself still deposits over a quarter as much after 200 to 1,900 s of it, on the shared steps, which lack any traps or routes that this cycle's add. That deposit may then still be changing, by tenfold or more. What one reactant deposits otherwise is named at about that share, and etching is a net loss of the metal. Such rates assume an endless supply of gas. Self-limited growth needn't be saturated, since the cycle may clear the residues that stop a reactant by itself. A window is where growth is self-limited, the metal's share of the deposit is within 9 at.% of the film's, the precursor doesn't go on depositing with its residues, and no foreign solid is named. One is named only if it's favoured at the end of every dose (in unlimited growth, of the precursor's), among the elements and the incomplete set of compounds, nearly all binary, that were calculated. The face also has to hold over one atom a nm² of each of its foreign elements, even if only in whole ligands, so a solid may be favoured within a window too. Of several, the one that gains most for each of its atoms is named, though another may be more stable. All four functionals put every checked deposition from a halide, a carbonyl or RuO4 too far uphill, by about half of its enthalpy's mean size, so a lack of growth, or etching, may be false even where they agree.", "doubt": "The precursor's carbon has no sink in the model's main runs, so any that stays shuts the face, and limits the growth by assumption. A lack of deposition by the precursor alone, or a window's upper end, is therefore no sign that it's stable. In the other limit, if its carbon can also become graphite with no barrier, which may be too easy, the precursor alone first goes on depositing at 525 °C in rev-vdW-DF2. Only bare C atoms and chains become graphite, so any other fragments can jam the face, and delay that by over 100 K.", "rev-vdW-DF2": {"outcomes": {"50 to 650 °C": "no growth of Mo, with solid C favoured"}, "°C": [100, 150, 200, 250, 300, 350, 400], "Mo in a cycle": [0, 0, 0, 0, 0, 0, 0], "Mo from the precursor alone, with no sink for its carbon": [0, 0, 0, 0, 0, 0, 0], "Mo from the precursor alone, if its residues can form solids, and its carbon graphite, with no barrier": [0.0064, 0, 0, 0, 0, 0, 0], "C left in broken ligands by its first dose": [9.6, 9.5, 8.9, 8.9, 8.8, 8.6, 8.3], "at_400_°C_where_the_cycles_give_no_growth": {"left_on_each_nm2": {"C2*": 6.4, "O*": 3.3, "C*": 0.84, "N*": 0.34}}}, "r²SCAN+rVV10": {"outcomes": {"50 to 650 °C": "no growth of Mo, with solid C favoured"}, "°C": [100, 150, 200, 250, 300, 350, 400], "Mo in a cycle": [0, 0, 0, 0, 0, 0, 0], "Mo from the precursor alone, with no sink for its carbon": [0, 0, 0, 0, 0, 0, 0], "Mo from the precursor alone, if its residues can form solids, and its carbon graphite, with no barrier": [0, 0, 0, 0, 0, 0, 0], "C left in broken ligands by its first dose": [8.2, 11, 9.1, 8.9, 8.9, 8.8, 8.7], "at_400_°C_where_the_cycles_give_no_growth": {"left_on_each_nm2": {"C2*": 4.9, "N*": 2.4, "O*": 1.2, "C*": 0.33}}}, "optB88-vdW": {"outcomes": {"50 to 650 °C": "no growth of Mo, with solid C favoured"}, "°C": [100, 150, 200, 250, 300, 350, 400], "Mo in a cycle": [0, 0, 0, 0, 0, 0, 0], "Mo from the precursor alone, with no sink for its carbon": [0, 0, 0, 0, 0, 0, 0], "Mo from the precursor alone, if its residues can form solids, and its carbon graphite, with no barrier": [0.027, 0, 0, 0, 0, 0, 0], "C left in broken ligands by its first dose": [10, 9.2, 8.9, 8.9, 8.8, 8.6, 8.1], "at_400_°C_where_the_cycles_give_no_growth": {"left_on_each_nm2": {"C2*": 6.5, "O*": 4.0, "C*": 1.0, "N*": 0.16}}}, "RPBE": {"outcomes": {"50 °C": "no growth of Mo, with solid Mo2C favoured", "75 to 150 °C": "no growth of Mo, with solid C favoured", "175 to 300 °C": "no growth of Mo, with solid Mo2C favoured", "325 to 650 °C": "no growth of Mo, with solid C favoured"}, "°C": [100, 150, 200, 250, 300, 350, 400], "Mo in a cycle": [0, 0, 0, 0, 0, 0, 0], "Mo from the precursor alone, with no sink for its carbon": [0, 0, 0, 0, 0, 0, 0], "Mo from the precursor alone, if its residues can form solids, and its carbon graphite, with no barrier": [0, 0, 0, 0, 0, 0, 0], "C left in broken ligands by its first dose": [2.9, 2.5, 2.5, 2.6, 2.0, 1.5, 1.1], "at_400_°C_where_the_cycles_give_no_growth": {"left_on_each_nm2": {"C2*": 5.2, "O*": 5.1, "C*": 0.96, "N*": 0.55}}}, "rev-vdW-DF2, if every adsorbate crowds every other": {"50 °C": "no growth of Mo, with solid MoC favoured", "75 to 425 °C": "no growth of Mo, with solid C favoured", "450 °C": "no growth of Mo, with solid MoC favoured", "475 to 650 °C": "no growth of Mo, with solid C favoured"}}, "one_simulated_cycle": {"about": "Cycle 100 of rev-vdW-DF2's simulation at 400 °C, on each nm². Only the largest amounts are given.", "doses": [{"dose": "Mo(N(CH3)2)4", "gases_given_off_less_taken_up": {}, "left_after_its_purge": {"C2*": 6.4, "O*": 3.3, "C*": 0.84, "N*": 0.35}}, {"dose": "CH3CH2OH", "gases_given_off_less_taken_up": {"H2(g)": 0.31, "CH3CH2OH(g)": -0.29, "CH3CHO(g)": 0.27, "HCN(g)": 0.0084}, "left_after_its_purge": {"C2*": 6.4, "O*": 3.3, "C*": 0.84, "N*": 0.34}}], "atoms_still_piling_up_in_each_cycle": {"C": 0.018, "O": 0.013}}, "simulated_window_up_to_400_°C": {"rev-vdW-DF2": "none", "r²SCAN+rVV10": "none", "optB88-vdW": "none", "RPBE": "none", "agreement": "No functional has one.", "rev-vdW-DF2, if every adsorbate crowds every other": "none"}}